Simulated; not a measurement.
{"formula": "Sr6SnO8", "space_group": "Fm-3m", "property": "band gap", "method": {"name": "HSE06, without phonons or spin–orbit coupling, but for the values that name the coupling", "program": "dft", "known_error": "In our tests on 31 oxides and halides of Zn, Cd, Ga, In, Ge, Sn or Sb, HSE06's gap was nearly always narrower than the measured one, by 0.55 eV on average."}, "notes": ["The change that spin–orbit coupling makes to the gap is from HSE06 made self-consistent with it."], "structure": {"cell": {"a": 10.135}, "sites": [["Sr", "24d", 0, 0.25, 0.25], ["Sn", "4a", 0, 0, 0], ["O", "8c", 0.25, 0.25, 0.25], ["O", "24e", 0.2105, 0, 0]], "relaxed_in": "r²SCAN", "starting_structure": "a calculated one, made by putting other elements into a structure from the Materials Project or the Crystallography Open Database and relaxing it with the learned potential PET-OMat"}, "values": {"band_gap_eV": 3.97, "gap_type": "indirect", "valence_top_at": "X", "conduction_bottom_at": "Γ", "least_direct_gap_eV": 4.05, "least_direct_gap_at": "Γ", "band_gap_with_spin_orbit_eV": 3.96, "least_direct_gap_with_spin_orbit_eV": 4.02}, "ground_state": {"method": "r²SCAN", "program": "dft", "energy_above_hull_meV_per_atom": 31, "band_gap_eV": 2.91, "band_gap_with_spin_orbit_eV": 2.9, "magnetic_order": "none"}, "run_times": {"this_property": ["HSE06 single point, 2 runs (15 atoms): 14 s (4×4×4 k-mesh) and 14 s (16 k-points) on 16 vCPUs (AMD EPYC).", "HSE06+SOC single point (15 atoms, 16 k-points): 2.1 min on 16 vCPUs (Intel Xeon).", "Together these used 41 vCPU-minutes."]}}